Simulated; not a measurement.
{"formula": "Sr2TaN3", "space_group": "Cmc2_1", "property": "electric field gradients and quadrupole couplings", "method": {"name": "r²SCAN", "program": "dft", "known_error": "In our tests on 74 crystals, 83 quadrupole couplings of various elements lay typically 10% from the measured ones, and within 25% four times in five, though small ones can be far off."}, "notes": ["The gradients are for atoms at rest. Vzz is the tensor's principal value of largest size. A coupling is the size of eQVzz/h, for the isotope's tabulated quadrupole moment Q (Stone, IAEA, INDC(NDS)-0833, 2021). A site's number counts its element's sites in the structure's order.", "Spin–orbit coupling is left out, which can move the gradients at and beside Ta. In our tests it moved some heavy elements' by next to nothing, and Bi's in Bi₂Se₃ by over half.", "The remaining notes are on the crystal's structure and ground state.", "The gap in r²SCAN is typically 20 to 30% too narrow, by our tests."], "structure": {"cell": {"a": 11.783, "b": 6.869, "c": 5.579}, "sites": [["Sr", "8b", 0.1612, 0.1703, 0], ["Ta", "4a", 0, 0.345, 0.4732], ["N", "4a", 0, 0.3933, 0.1271], ["N", "8b", 0.1366, 0.198, 0.5318]], "relaxed_in": "r²SCAN", "starting_structure": "a guess, made by putting other elements into another crystal's structure, and relaxing or resizing it with learned potentials"}, "values": {"sites": {"Sr": {"Vzz_1e21_V_per_m2": 1.57, "asymmetry": 0.73, "isotope": "87Sr", "quadrupole_coupling_size_MHz": 11.6, "highest_NQR_line_MHz": 1.84}, "Ta": {"Vzz_1e21_V_per_m2": 19.3, "asymmetry": 0.46, "isotope": "181Ta", "quadrupole_coupling_size_MHz": 1476, "highest_NQR_line_MHz": 310}, "N1": {"Vzz_1e21_V_per_m2": 0.92, "asymmetry": 0.2, "Vzz_axis": "at 66° to its shortest bond (to Ta)", "isotope": "14N", "quadrupole_coupling_size_MHz": 0.456, "highest_NQR_line_MHz": 0.365}, "N2": {"Vzz_1e21_V_per_m2": -2.35, "asymmetry": 0.6, "Vzz_axis": "towards a neighbouring Ta", "isotope": "14N", "quadrupole_coupling_size_MHz": 1.16, "highest_NQR_line_MHz": 1.04}}}, "ground_state": {"method": "r²SCAN", "program": "dft", "energy_above_hull_meV_per_atom": 0, "magnetic_order": "none"}, "notes_on_the_results": {"notes": ["By Löwdin's projections, N1's p orbital along the axis of Vzz holds 1.41 electrons, and the two across it 1.42 each on average; N2's p orbital along the axis of Vzz holds 1.43 electrons, and the two across it 1.40 each on average. These counts move charge from anions to cations, so they compare only between sites with like neighbours, and to about 0.03 electron. In our tests an imbalance of under 0.2 electron followed the gradient poorly."]}, "run_times": {"this_property": ["r²SCAN single point with electric field gradients (12 atoms, 160 k-points): 19 s on 4 vCPUs (AMD EPYC).", "r²SCAN single point (12 atoms, 160 k-points): 24 s on 4 vCPUs (AMD EPYC).", "Together these used 2.9 vCPU-minutes."]}}